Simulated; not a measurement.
{"formula": "TiSb3(PO4)6", "space_group": "R3", "property": "a calculation that gave no result", "of": {"calculation": "a switching path"}, "method": {"name": "a switching path, for the crystal as relaxed in r²SCAN+U (U = 1.4 eV on Ti)", "program": "The DFT code for the ground state"}, "notes": ["The remaining notes are on the crystal's structure and ground state.", "r²SCAN+U can choose the wrong magnetic order, or give one to a crystal that really has none."], "caution": "The crystal's structure or ground state is in some doubt; see the notes after the results.", "structure": {"cell": {"a": 8.339, "c": 22.814}, "sites": [["Ti", "3a", 0, 0, -0.0005], ["Sb", "3a", 0, 0, 0.2038], ["Sb", "3a", 0, 0, 0.5068], ["Sb", "3a", 0, 0, 0.7146], ["P", "9b", 0.0007, 0.7108, 0.6053], ["P", "9b", 0.0073, 0.2917, 0.1067], ["O", "9b", 0.0193, 0.8258, 0.9489], ["O", "9b", 0.0161, 0.2001, 0.0503], ["O", "9b", 0.0731, 0.8562, 0.2526], ["O", "9b", 0.0838, 0.8622, 0.5567], ["O", "9b", 0.1531, 0.7054, 0.3282], ["O", "9b", 0.1598, 0.4484, 0.4363], ["O", "9b", 0.1887, 0.4448, 0.8229], ["O", "9b", 0.2067, 0.4445, 0.1238]], "relaxed_in": "r²SCAN+U (U = 1.4 eV on Ti)", "starting_structure": "a calculated one from the Alexandria database"}, "ground_state": {"method": "r²SCAN+U", "program": "dft", "energy_above_hull_meV_per_atom": 20, "magnetic_order": "antiferromagnetic", "kind_of_order_is_decided_in_this_method": false}, "notes_on_the_results": {"notes": ["The polarisation would be the change from a reference, a non-polar structure halfway to the reversed crystal, and each near one that DFT was given couldn't be relaxed, or changed too far as it relaxed. The search went on to far references, which take a large shear, or a shift of over 1.2 Å for some atom or 0.56 Å as a root mean square, but any that DFT was given couldn't be relaxed, or changed too far as it relaxed. Of two far references that were found, DFT was given only the one that a learned potential, PET-OMat, chose after relaxing each itself. No value here is the potential's.", "The remaining notes are on the crystal's structure and ground state.", "Started from a learned potential's guess instead, DFT relaxes the crystal into another form, with space group R3 and 13.22 Å³ per atom, which is 4 meV per atom lower.", "Where a spin is spread over several atoms, as here, the gap in r²SCAN+U was mostly from a tenth to nearly all of HSE06's in our tests."]}, "run_times": {"this_calculation": ["r²SCAN+U relaxation, unconverged (68 atoms, 24 k-points, spin-polarised, 30 steps): 14 min on 16 vCPUs (AMD EPYC).", "r²SCAN+U relaxation, 4 runs (68 atoms, spin-polarised): from 62 s (24 k-points, 2 steps) to 7.8 min (24 k-points, 22 steps) on 16 vCPUs (AMD EPYC), summing to 19 min.", "r²SCAN+U single point, 2 runs (68 atoms, spin-polarised): 1.7 min (48 k-points) and 3.9 min (108 k-points) on 16 vCPUs (AMD EPYC).", "The learned potential PET-OMat, screening of polarisation-switching paths (68 atoms, 2 paths): 26 s on 4 vCPUs (Intel Xeon).", "Together these used 10 vCPU-hours."]}}